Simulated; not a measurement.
{"material": "amorphous SiO₂/largely crystalline HfO₂ with an oxide layer of W, at 10.9×10¹⁴ cations/cm²", "family": "thinner and thicker dipole layers between amorphous silica and largely crystalline hafnia", "design": {"dopant": "W", "codopant": null, "share": 50, "cations": 12}, "added_cations_1e14_per_cm2": {"W": 10.88}, "method": "Learned potentials made this structure. NEP89 quenched the two films, and PET-MAD relaxed them, and then, with every mass set to 25 u, melted the middle of the stack at 5000 K, held it at 3200 K for 4.5 ps, cooled it to 1400 K in 9 ps and then to 100 K, and relaxed it. r²SCAN at 500 eV (PAW, Γ point, dipole correction) then relaxed it for up to 12 steps, towards 0.12 eV/Å. Atoms tagged 0 stayed where the potentials put them, and those tagged 2 moved as one body. The undoped stacks' and crystalline oxides' values were calculated beforehand in the DFT code, with the same PAW files. A threshold shift is the vacuum step of a blank, which is the same stack with a layer of HfO₂, less this stack's. Each film's order is measured by the strongest Bragg peak of its outermost 12 cations, which is 1 in a perfect crystal. With only that many atoms, even a glass has a sizeable peak by chance. They are mostly atoms that are held during the melt, so either film can be less ordered nearer the layer. A cell counts only if a chain of bonds to oxygen joins the silica to the hafnia. By our own rule, a bond is within 1.25 times the sum of two covalent radii, or 3.1 Å for Ag, Cd, Hg, Tl, Pb, Bi and Po. This test wasn't applied to the blank's cells, or to those of the check against measurements. The blank's layer has as many cations as this one. What HSE06 adds to the blank is taken from a blank with eight.", "check_against_measurements": "At this dose the method failed its check. With La, Al and Y, mean shifts from the blank were 0.37 V off, where predicting no shift gives 0.29, though the three came out in the measured order. From the stack with no layer, which wasn't the check's zero, they were 0.20 V off. The measured values were interpolated or scaled from other doses, and the other elements and quantities are unchecked at this one. No measured shift was compared for W.", "limits": "There is no silicon channel, gate metal or fixed charge, and the layer was put at the interface by hand. The potentials have no explicit long-range electrostatics. PET-MAD's energies favour large dipoles more than r²SCAN's do, so it probably exaggerates differences between layers. The slab's free faces can set its gap. The melt's height is fixed by an assumed volume for each oxide, which the added thickness mostly repeats.", "zero_of_the_shifts": "The blank only adds HfO₂ to HfO₂, which should shift nothing, yet its vacuum step lies 0.41 ± 0.05 V from that of the stack with no layer, for an unknown cause. So the zero of these shifts is unsure by about that much, and those from the blank were mostly more negative than the measured ones. This layer's mean shift is negative from the blank and positive from the stack with no layer, so the calculation doesn't show which way it moves a threshold.", "threshold_shift_of_all_cells_V": {"mean": -0.392, "standard_error": 0.086, "cells": 108, "mean_from_the_stack_with_no_layer": 0.01}, "r2SCAN": {"vacuum_step_hafnia_less_silica_eV": -1.947, "slab_gap_eV": 1.925, "highest_filled_state_shares": {"Si": 0.03, "O": 0.96, "Hf": 0.0, "W": 0.02}, "lowest_empty_state_shares": {"Si": 0.0, "O": 0.41, "Hf": 0.02, "W": 0.57}, "threshold_shift_V": 0.221, "largest_force_left_eV_per_angstrom": 0.109, "dopants": {"W": {"effective_coordination_number": 4.77, "oxygen_bond_angstrom": 1.86, "share_of_its_oxygens_on_Si": 0.12, "share_of_its_oxygens_on_Hf": 0.46}}, "strongest_Bragg_peak_of_the_outermost": {"Hf": 1.0, "Si": 0.78}, "fewest_bonds_to_cut_to_part_the_films": 3, "Si_O_Si_bridges": 45, "oxygens_on_one_Si": 6, "O_O_bonds": 0}, "structure_from_the_learned_potentials": {"cell_angstrom": [10.5, 10.5, 33.0], "elements": "Si Si O O O O Si Si O Si Si Si O O Si O O O O O Si Si Si O Si Si O O Si Si O Si O O O O O Si Si O O O O O O O O O O O Si O Si O O O Si O O O Si O O O O O O O O Si Si O O O O O O O O Hf Hf O Hf Hf O O Hf O O Hf Hf O O O Hf O O O O O O O Hf O O Hf Hf Hf Hf O O Hf Hf O O O Hf Hf O O O O O O Hf O O Hf Hf O O O O Hf O O Hf O O O Hf O Hf O O O W W O O O O O O O W W O W W O O O O W O O W O O W O O O O O O O O O O O O O O O W O O O W W", "tags": "010100010111011111010101011000001110111100011011101101011010000110011010122222112222222112211212121211111112222112212221112122121212211111221111111111111111111111111111111111111111111111111111", "positions_angstrom": [[0.085, 1.847, 6.378], [1.055, 8.222, 9.471], [5.733, 1.923, 9.041], [1.692, 2.936, 11.44], [9.48, 2.924, 5.747], [9.494, 8.159, 6.318], [8.336, 3.964, 6.374], [1.531, 9.01, 12.406], [6.788, 7.422, 6.088], [3.271, 2.59, 11.438], [6.849, 2.167, 10.171], [4.266, 10.265, 12.411], [6.843, 3.628, 5.799], [0.443, 5.43, 11.701], [5.864, 7.883, 10.899], [6.908, 0.33, 19.437], [5.883, 6.318, 11.426], [0.166, 9.8, 12.869], [8.656, 5.58, 6.27], [4.578, 8.242, 16.244], [0.212, 9.227, 6.669], [0.33, 3.826, 11.446], [4.4, 2.756, 8.646], [10.059, 3.273, 12.785], [8.275, 7.118, 6.75], [8.553, 7.237, 9.918], [1.615, 9.022, 10.766], [4.267, 8.167, 5.307], [3.259, 9.254, 6.057], [3.869, 7.798, 8.425], [1.657, 8.867, 5.946], [5.261, 3.991, 6.06], [7.357, 2.055, 13.735], [8.272, 5.782, 10.565], [1.423, 7.487, 12.945], [4.216, 2.88, 5.435], [5.123, 9.007, 11.797], [6.871, 0.751, 12.942], [7.023, 5.125, 11.374], [3.732, 3.246, 10.015], [1.594, 2.156, 5.829], [10.28, 0.24, 6.182], [2.362, 7.375, 8.853], [4.941, 7.933, 9.586], [2.883, 9.663, 13.013], [8.092, 7.309, 8.37], [8.302, 1.727, 9.585], [3.709, 1.006, 11.466], [6.683, 3.74, 10.586], [3.715, 9.208, 7.628], [7.219, 3.641, 14.115], [7.445, 8.248, 10.613], [5.203, 6.975, 5.986], [7.42, 4.662, 12.859], [8.313, 3.641, 7.954], [7.97, 10.031, 12.998], [9.264, 9.095, 13.306], [0.012, 2.103, 7.98], [10.168, 7.483, 9.952], [4.516, 6.73, 7.426], [3.172, 1.799, 6.106], [5.078, 5.465, 5.36], [3.427, 1.845, 7.717], [9.348, 7.554, 12.727], [10.057, 3.566, 10.047], [3.462, 0.288, 5.55], [4.916, 3.97, 7.673], [5.371, 0.34, 13.471], [6.63, 1.161, 11.398], [9.313, 2.744, 8.848], [0.137, 6.476, 12.946], [0.502, 9.185, 8.288], [5.738, 5.886, 23.962], [4.304, 4.258, 25.88], [1.828, 2.503, 27.638], [4.637, 6.008, 27.692], [9.887, 2.501, 27.693], [1.828, 6.006, 27.639], [2.955, 9.386, 24.022], [6.746, 7.803, 23.609], [3.194, 9.505, 26.165], [7.077, 9.507, 27.637], [5.782, 7.754, 27.267], [0.53, 4.25, 27.268], [4.304, 0.756, 25.881], [1.777, 7.756, 25.679], [0.53, 7.752, 27.266], [3.66, 5.535, 15.309], [8.24, 2.8, 20.246], [0.533, 0.751, 27.268], [8.445, 9.504, 26.165], [5.362, 7.561, 22.14], [2.87, 2.471, 24.082], [9.557, 0.753, 25.88], [9.942, 2.294, 21.468], [7.027, 7.752, 25.68], [2.807, 4.202, 22.236], [1.828, 9.503, 27.638], [8.181, 9.532, 23.998], [7.078, 6.007, 27.639], [2.876, 7.718, 22.053], [0.406, 9.528, 23.679], [4.121, 5.968, 22.478], [5.708, 1.266, 21.543], [2.603, 4.033, 18.598], [1.513, 7.71, 23.55], [1.346, 4.106, 23.556], [3.193, 6.008, 26.165], [5.78, 0.754, 27.267], [4.636, 9.504, 27.692], [7.075, 2.503, 27.637], [9.424, 9.32, 22.258], [7.032, 0.873, 23.457], [9.888, 6.002, 27.69], [1.777, 4.255, 25.682], [9.758, 3.655, 18.404], [8.444, 2.501, 26.166], [8.444, 6.002, 26.165], [4.634, 2.508, 27.693], [0.705, 0.359, 21.442], [8.818, 6.023, 20.171], [1.33, 9.436, 19.087], [9.554, 4.25, 25.881], [7.768, 4.533, 22.168], [3.194, 2.507, 26.165], [7.027, 0.754, 25.681], [5.746, 9.699, 23.432], [5.779, 4.256, 27.268], [9.4, 5.998, 22.374], [7.024, 4.256, 25.682], [6.551, 7.59, 19.089], [1.777, 0.757, 25.68], [9.555, 7.753, 25.878], [4.19, 9.287, 22.179], [0.402, 5.93, 23.804], [7.037, 7.283, 15.322], [4.155, 2.575, 22.443], [10.36, 4.232, 21.999], [4.306, 7.756, 25.878], [9.887, 9.502, 27.692], [1.702, 0.621, 23.562], [2.93, 6.075, 24.071], [5.115, 8.879, 18.27], [8.073, 2.718, 24.025], [4.279, 2.86, 20.264], [8.209, 1.524, 17.54], [5.167, 1.122, 19.66], [7.96, 2.98, 18.493], [3.117, 0.893, 19.777], [4.786, 9.652, 20.221], [4.019, 3.29, 12.706], [5.338, 4.281, 22.28], [8.889, 9.116, 20.16], [7.526, 4.634, 17.74], [8.605, 6.912, 17.515], [1.389, 0.551, 19.627], [7.588, 6.134, 18.953], [10.428, 5.636, 14.278], [8.13, 8.191, 16.256], [8.597, 10.22, 18.805], [5.723, 3.903, 14.681], [4.578, 5.275, 17.66], [1.333, 1.498, 17.822], [0.898, 2.611, 20.077], [6.784, 4.256, 23.597], [6.018, 2.68, 18.699], [3.676, 7.52, 18.448], [10.444, 3.601, 14.593], [5.704, 2.526, 23.819], [9.447, 9.424, 17.485], [1.06, 3.258, 18.102], [1.898, 7.32, 16.41], [8.588, 0.772, 22.133], [8.575, 3.864, 15.029], [0.439, 2.226, 23.31], [0.115, 7.64, 22.001], [6.242, 5.086, 19.786], [3.609, 2.617, 15.726], [8.184, 5.895, 24.084], [8.123, 7.709, 22.225], [9.207, 8.91, 14.951], [6.984, 9.277, 17.2], [0.84, 3.971, 16.477], [4.78, 0.369, 18.026], [3.274, 0.693, 22.29], [0.01, 1.966, 15.088], [3.735, 3.827, 14.54], [9.819, 0.882, 19.427], [1.902, 3.831, 14.141], [3.821, 5.666, 20.35], [3.512, 6.875, 16.682], [4.514, 4.5, 19.272]]}, "structure_after_r2SCAN": {"cell_angstrom": [10.5, 10.5, 33.0], "elements": "Si Si O O O O Si Si O Si Si Si O O Si O O O O O Si Si Si O Si Si O O Si Si O Si O O O O O Si Si O O O O O O O O O O O Si O Si O O O Si O O O Si O O O O O O O O Si Si O O O O O O O O Hf Hf O Hf Hf O O Hf O O Hf Hf O O O Hf O O O O O O O Hf O O Hf Hf Hf Hf O O Hf Hf O O O Hf Hf O O O O O O Hf O O Hf Hf O O O O Hf O O Hf O O O Hf O Hf O O O W W O O O O O O O W W O W W O O O O W O O W O O W O O O O O O O O O O O O O O O W O O O W W", "tags": "010100010111011111010101011000001110111100011011101101011010000110011010122222112222222112211212121211111112222112212221112122121212211111221111111111111111111111111111111111111111111111111111", "positions_angstrom": [[0.085, 1.847, 6.378], [1.05, 8.215, 9.466], [5.733, 1.923, 9.041], [1.691, 2.872, 11.448], [9.48, 2.924, 5.747], [9.494, 8.159, 6.318], [8.336, 3.964, 6.374], [1.531, 8.962, 12.423], [6.788, 7.422, 6.088], [3.271, 2.52, 11.439], [6.857, 2.114, 10.168], [4.27, 10.199, 12.406], [6.843, 3.628, 5.799], [0.492, 5.387, 11.688], [5.866, 7.828, 10.895], [6.417, 0.508, 19.465], [5.886, 6.255, 11.402], [0.169, 9.721, 12.948], [8.656, 5.58, 6.27], [4.261, 8.322, 16.219], [0.212, 9.227, 6.669], [0.35, 3.788, 11.422], [4.4, 2.756, 8.646], [10.045, 3.238, 12.745], [8.275, 7.118, 6.75], [8.557, 7.205, 9.909], [1.586, 9.003, 10.787], [4.267, 8.167, 5.307], [3.259, 9.254, 6.057], [3.869, 7.798, 8.425], [1.657, 8.867, 5.946], [5.261, 3.991, 6.06], [7.347, 2.029, 13.655], [8.286, 5.742, 10.549], [1.446, 7.43, 12.948], [4.216, 2.88, 5.435], [5.119, 8.924, 11.826], [6.874, 0.691, 12.907], [7.046, 5.085, 11.368], [3.74, 3.212, 10.038], [1.594, 2.156, 5.829], [10.28, 0.24, 6.182], [2.362, 7.375, 8.853], [4.942, 7.922, 9.589], [2.884, 9.617, 13.026], [8.092, 7.309, 8.37], [8.317, 1.71, 9.58], [3.715, 0.938, 11.454], [6.706, 3.667, 10.648], [3.715, 9.208, 7.628], [7.205, 3.601, 14.071], [7.45, 8.198, 10.634], [5.203, 6.975, 5.986], [7.455, 4.67, 12.87], [8.313, 3.641, 7.954], [7.979, 9.978, 13.04], [9.259, 9.019, 13.352], [0.012, 2.103, 7.98], [10.173, 7.457, 9.951], [4.516, 6.73, 7.426], [3.172, 1.799, 6.106], [5.078, 5.465, 5.36], [3.427, 1.845, 7.717], [9.365, 7.49, 12.751], [10.066, 3.562, 10.038], [3.462, 0.288, 5.55], [4.916, 3.97, 7.673], [5.38, 0.289, 13.457], [6.645, 1.044, 11.351], [9.313, 2.744, 8.848], [0.16, 6.419, 12.932], [0.502, 9.185, 8.288], [5.136, 5.902, 23.934], [3.69, 4.291, 25.856], [1.214, 2.536, 27.614], [4.023, 6.041, 27.668], [9.272, 2.534, 27.669], [1.214, 6.038, 27.615], [2.365, 9.408, 23.987], [6.183, 7.821, 23.576], [2.58, 9.538, 26.141], [6.463, 9.54, 27.613], [5.168, 7.787, 27.243], [-0.084, 4.283, 27.244], [3.69, 0.789, 25.857], [1.162, 7.789, 25.656], [-0.085, 7.784, 27.243], [3.647, 5.582, 15.225], [7.78, 2.956, 20.205], [-0.082, 0.784, 27.244], [7.831, 9.537, 26.141], [4.798, 7.593, 22.12], [2.277, 2.517, 24.061], [8.942, 0.785, 25.856], [9.395, 2.332, 21.436], [6.413, 7.784, 25.656], [2.252, 4.234, 22.204], [1.214, 9.536, 27.614], [7.591, 9.563, 23.96], [6.464, 6.04, 27.616], [2.318, 7.744, 22.014], [-0.182, 9.576, 23.651], [3.562, 5.995, 22.438], [5.178, 1.279, 21.614], [2.268, 3.96, 18.581], [0.942, 7.75, 23.514], [0.784, 4.164, 23.524], [2.579, 6.04, 26.142], [5.165, 0.787, 27.244], [4.022, 9.537, 27.668], [6.46, 2.536, 27.613], [8.844, 9.364, 22.227], [6.446, 0.906, 23.425], [9.273, 6.035, 27.666], [1.163, 4.287, 25.658], [9.332, 3.688, 18.286], [7.829, 2.534, 26.142], [7.83, 6.035, 26.141], [4.02, 2.541, 27.669], [0.133, 0.412, 21.418], [8.386, 6.123, 20.124], [0.717, 9.403, 19.134], [8.94, 4.283, 25.857], [7.219, 4.559, 22.155], [2.58, 2.54, 26.141], [6.412, 0.786, 25.657], [5.159, 9.716, 23.43], [5.165, 4.288, 27.245], [8.841, 6.036, 22.345], [6.41, 4.289, 25.658], [6.101, 7.685, 19.016], [1.163, 0.79, 25.656], [8.941, 7.786, 25.854], [3.636, 9.32, 22.156], [-0.192, 5.977, 23.783], [6.676, 7.686, 15.198], [3.58, 2.608, 22.454], [9.816, 4.277, 21.965], [3.691, 7.789, 25.855], [9.272, 9.535, 27.668], [1.118, 0.66, 23.54], [2.33, 6.09, 24.028], [4.683, 8.968, 18.195], [7.488, 2.749, 23.998], [3.706, 2.799, 20.282], [7.619, 1.64, 17.494], [4.656, 1.146, 19.71], [7.55, 3.119, 18.444], [2.556, 0.77, 19.831], [4.367, 9.692, 20.217], [3.984, 3.19, 12.746], [4.795, 4.289, 22.239], [8.331, 9.21, 20.08], [7.064, 4.743, 17.67], [8.148, 7.018, 17.439], [0.827, 0.531, 19.606], [7.127, 6.223, 18.928], [10.438, 5.546, 14.242], [7.835, 8.362, 16.236], [8.058, 10.321, 18.733], [5.714, 3.878, 14.632], [4.176, 5.266, 17.651], [0.888, 1.484, 17.824], [0.409, 2.67, 20.058], [6.204, 4.282, 23.567], [5.507, 2.868, 18.786], [3.345, 7.54, 18.383], [10.395, 3.528, 14.555], [5.112, 2.574, 23.842], [9.051, 9.636, 17.426], [0.682, 3.246, 18.14], [1.64, 7.137, 16.304], [8.031, 0.83, 22.113], [8.543, 3.779, 15.028], [-0.126, 2.272, 23.281], [-0.455, 7.692, 21.981], [5.857, 5.186, 19.788], [3.63, 2.689, 15.822], [7.579, 5.961, 24.048], [7.553, 7.752, 22.173], [9.135, 8.8, 14.999], [6.65, 9.442, 17.28], [0.574, 3.895, 16.485], [4.276, 0.498, 18.054], [2.71, 0.728, 22.294], [0.032, 1.874, 14.974], [3.718, 3.808, 14.55], [9.274, 0.998, 19.393], [1.888, 3.783, 14.188], [3.454, 5.578, 20.326], [3.28, 6.851, 16.603], [4.156, 4.416, 19.225]]}, "notes_on_the_results": {"note": "This is one small cell. Its step scatters from cell to cell by 0.6 to 1.2 V, depending on the layer, so only the mean of many is a prediction. A state's shares are as the DFT code divides it among the atoms, and another division would give other shares. In 25 of the 108 cells in the mean, cutting 3 bonds or fewer would part the two films. The other 83 have a mean shift of −0.36 ± 0.10 V."}, "run_times": ["melt and quench of 2 cells with the learned potential PET-MAD, 64 runs (192 atoms): 2,823 to 6,207 s each on 4 vCPUs (AMD EPYC, Intel Xeon).", "r²SCAN relaxation, 128 runs (192 atoms): 179 to 1,510 s each on 16 vCPUs (AMD EPYC, Intel Xeon).", "HSE06 single point, 4 runs (192 atoms): 663 to 1,367 s each on 16 vCPUs (AMD EPYC, Intel Xeon)."]}